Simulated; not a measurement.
{"formula": "KAg3S2", "space_group": "Fd-3m", "property": "relaxed structure and formation energy", "method": {"name": "r²SCAN", "program": "dft", "known_error": "On compounds other than oxides and halides in our tests, it missed measured formation enthalpies by 0.06 eV per atom and volumes by 1.6% on average. Its competing phases and elements may have used any of our builds. Put on one zero, their energies agreed within 0.13 meV per atom in nine of ten, but about one magnetic run in fifty ended in another state."}, "notes": ["A learned potential took the relaxation's first steps, and DFT finished it. No distortion of lower symmetry was looked for, except any that an order of spins or orbitals brings, so the crystal may be unstable against one.", "The hull is built from a list of measured and predicted phases of these elements, in the same method. Most of those were relaxed by a learned potential and then loosely by DFT, which in a few left the potential's cell as it was.", "In our tests the cohesive energies of 22 transition metals missed by 0.4 eV per atom on average, and a compound carries its elements' errors in proportion.", "The formation energy is relative to bcc K, fcc Ag and orthorhombic S₈.", "r²SCAN puts Cu's and Ag's filled d levels too high, so such a compound's gap is typically 0.6 to 1.1 eV too narrow, and can close."], "caution": "Some of these results are doubtful; see the notes after them.", "structure": {"origin_choice": 2, "cell": {"a": 13.109}, "sites": [["K", "16c", 0, 0, 0], ["Ag", "48f", 0.4634, 0.125, 0.125], ["S", "32e", 0.2448, 0.2448, 0.2448]], "relaxed_in": "r²SCAN", "before_relaxation": {"source": "a calculated one from the Materials Project", "space_group": "Fd-3m", "origin_choice": 2, "cell": {"a": 13.345}, "sites": [["K", "16c", 0, 0, 0], ["Ag", "48f", 0.4647, 0.125, 0.125], ["S", "32e", 0.2462, 0.2462, 0.2462]]}}, "values": {"formation_energy_eV_per_atom": -0.491, "energy_above_hull_meV_per_atom": 17, "cohesive_energy_eV_per_atom": 3.05, "band_gap_eV": 1.77, "gap_is_direct": true, "least_direct_gap_eV": 1.77, "density_g_per_cm3": 5.03, "volume_Å3_per_atom": 23.47, "magnetic_order": "none", "dimensions_of_bonding": 3, "is_polar": false, "nearest_neighbours_Å": {"Ag–S": 2.45, "K–S": 3.21}, "neighbours": {"K": "6 S at 3.21 Å [KS₆ octahedron]", "Ag": "2 S at 2.45 Å (161° apart) and 4 Ag at 3.00 Å", "S": "3 Ag at 2.45 Å and 3 K at 3.21 Å [SAg₃K₃ trigonal prism]"}, "shortest_distances_of_other_pairs_Å": {"K–Ag": 3.63}, "lowest_mixture_of_other_formulas": [{"formula": "KAg5S3", "space_group": "P-62c", "share_of_atoms": 0.5, "formation_energy_eV_per_atom": -0.406, "structure_is_from": "the Materials Project"}, {"formula": "K2Ag4S3", "space_group": "C2/m", "share_of_atoms": 0.5, "formation_energy_eV_per_atom": -0.61, "structure_is_from": "the Materials Project"}], "energy_above_that_mixture_meV_per_atom": 17}, "notes_on_the_results": {"notes": ["In a separate calculation of its elastic constants at 0 K, a strain lowered the structure's energy, so it came out mechanically unstable. These values are for it undistorted.", "Another structure of this formula, one built by analogy with a form of KAg₃Se₂, in space group C2/m, lies 4 meV per atom above the crystal, which counts as a tie, and its volume is about 5% smaller.", "The relaxed crystal is itself among the listed phases, one from the Materials Project, and the Materials Project or the COD lists a sample in its space group.", "No moments survive from a start with parallel spins.", "The band gap is direct, at Γ."]}, "run_times": {"relaxation_and_ground_state": ["The learned potential PET-MAD, first guess at the structure, which DFT may not use (24 atoms): 17 s on 4 vCPUs (Intel Xeon).", "r²SCAN single point, 2 runs (24 atoms): 15 s (16 k-points, spin-polarised) and 19 s (4×4×4 k-mesh) on 4 vCPUs (AMD EPYC).", "r²SCAN relaxation (24 atoms, 16 k-points, 4 steps): 18 s on 4 vCPUs (AMD EPYC).", "r²SCAN single point with band energies (24 atoms, 16 k-points, bands at 22 k-points): 17 s on 16 vCPUs (AMD EPYC).", "r²SCAN single point with band energies (24 atoms, 16 k-points, bands at 2 k-points): 12 s on 4 vCPUs (AMD EPYC).", "Together these used 9.9 vCPU-minutes."]}}